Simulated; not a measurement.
{"formula": "MgBe2S3", "space_group": "Cc", "property": "Pockels effect", "method": {"name": "r²SCAN perturbation theory for χ⁽²⁾, the Raman tensors, the Born charges and the vibrations at Γ, in a clamped cell at 0 K and at low optical frequency", "program": "The DFT code for χ⁽²⁾, the Raman tensors and the refractive indices for the vibrations, the Born charges and the clamped permittivity for the crystal's structure, with our own scripts for combining those by Veithen, Gonze and Ghosez's formula", "known_error": "In our tests on ten bulk crystals with gaps over 1.5 eV in r²SCAN, a main entry was typically 16% from the measured one and 0.6 to 1.3 times it, but three or four times off against films of AlN and GaN, and other entries were rougher."}, "notes": ["r is in Voigt's notation, with x along a, y along b and z normal to both. Symmetry gives the entries that aren't listed, and all change sign in the inverted crystal.", "Each largest value is over all polarisations of the light and directions of the field. The field's sense, which isn't given, is the one that makes r positive, and its parts' signs follow that.", "A field E changes the refractive index n by −n³rE/2.", "The electrons' and the ions' parts are given for the six largest entries only.", "The remaining notes are on the crystal's structure and ground state.", "The gap in r²SCAN is typically 20 to 30% too narrow, by our tests."], "structure": {"cell": {"a": 6.264, "b": 10.977, "c": 6.203, "beta": 108.31}, "sites": [["Mg", "4a", 0, 0.0883, 0], ["Be", "4a", 0.0028, 0.4168, 0.994], ["Be", "4a", 0.4956, 0.243, 0.9931], ["S", "4a", 0.3538, 0.3978, 0.0944], ["S", "4a", 0.3583, 0.2302, 0.627], ["S", "4a", 0.4072, 0.0803, 0.1303]], "relaxed_in": "r²SCAN", "starting_structure": "a calculated one from the Alexandria database"}, "values": {"largest_r_pm_per_V": 0.74, "largest_n3r_pm_per_V": 7.23, "largest_n3r_over_the_permittivity_along_the_field_pm_per_V": 0.96, "of_the_largest_r": {"light_polarised": "at θ = 1° from z and φ = 180° from x", "field": "at θ = 4° from z and φ = 0° from x", "electrons_part_pm_per_V": -0.38, "ions_part_pm_per_V": 1.13, "clamped_permittivity_along_the_field": 7.5, "vibrations_that_give_most": [{"frequency_cm-1": 493, "part_pm_per_V": 0.32, "kinetic_energy": "80% on Be and 20% on S"}, {"frequency_cm-1": 426, "part_pm_per_V": 0.21, "kinetic_energy": "80% on Be and 19% on S"}, {"frequency_cm-1": 373, "part_pm_per_V": 0.2, "kinetic_energy": "54% on Mg and 44% on S"}]}, "r_pm_per_V": {"r33": -0.74, "r11": 0.28, "r21": -0.23, "r62": -0.19, "r42": 0.08, "r51": 0.08, "r13": 0.06, "r31": -0.05, "r23": 0.04, "r53": 0.02}, "electrons_parts_pm_per_V": {"r33": 0.38, "r11": -0.38, "r21": 0.36, "r62": 0.36, "r42": -0.27, "r51": -0.27}, "ions_parts_pm_per_V": {"r33": -1.13, "r11": 0.66, "r21": -0.59, "r62": -0.56, "r42": 0.35, "r51": 0.34}, "refractive_indices_for_light_polarised": {"at θ = 47° from z and φ = 180° from x": 2.132, "along b": 2.133, "at θ = 43° from z and φ = 0° from x": 2.139}}, "ground_state": {"method": "r²SCAN", "program": "dft", "energy_above_hull_meV_per_atom": 66, "magnetic_order": "none"}, "notes_on_the_results": {"notes": ["The electrons' response keeps r²SCAN's own gap, which is about 3.9 eV on its k-mesh, though a mesh can miss the band edges. The cell is clamped, as above its acoustic resonances, so the part that a piezoelectric strain adds is left out.", "The product n³r is largest for about the same light and field as r.", "The ratio of n³r to the clamped permittivity along the field is largest for about the same light and field as r.", "The structure was relaxed with older ones. The vibrations and the Born charges have the older ones too."]}, "run_times": {"this_property": ["r²SCAN DFPT Γ-point phonons, permittivity and Born charges with their ground state (12 atoms, 60 k-points, further k-points of its own for the field's response): 31 s on 16 vCPUs (Intel Xeon).", "r²SCAN DFPT Raman tensors and χ⁽²⁾ with their ground state (12 atoms, 3×3×3 k-mesh, further k-points of its own for the field's response): 47 s on 16 vCPUs (Intel Xeon).", "Together these used 21 vCPU-minutes."]}}